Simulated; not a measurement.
{"formula": "SrRuIrAs2", "space_group": "I-4m2", "property": "surface energy and work function", "of": {"face": "(1 0 3)", "terminations": ["Ru, with As at 0.49 Å beneath it as cut", "Ir, with As at 0.49 Å beneath it as cut"]}, "method": {"name": "r²SCAN on a slab", "program": "dft", "known_error": "In our r²SCAN tests, work functions were 0.2 eV too low on average and up to 0.7 (37 faces of 16 crystals), and five elements' mean surface energies within 21% of measurement; compounds' are untested."}, "notes": ["The surface stress is rough: in our test on one face of a metal, it went from 0.8 to 1.9 N/m with the mesh and the thickness.", "The cut breaks 11.3 Sr–As (3.36 Å), 5.7 Ru–Ir (2.91 Å), 2.8 Ir–As (2.43 Å) and 2.8 Ru–As (2.43 Å) bonds per nm², for the two new faces together.", "The slab's two sides differ, so its energy and stress are their means, and any pair of numbers is in the order of the terminations.", "The slab is bare and stoichiometric. A learned potential (PET-OMat) chose its cut and starting positions, from which r²SCAN relaxed it, with its middle held. A reconstruction may have been missed, and no other thickness was tried.", "The values leave out spin–orbit coupling."], "values": {"mean_surface_energy_J_per_m2": 0.99, "work_function_eV": [3.88, 3.92], "mean_tensile_surface_stress_averaged_over_directions_N_per_m": 0.3, "outer_atoms_move_out_from_slab_middle_A": [{"Ru": -0.48}, {"Ir": -0.58}]}, "structure": {"cell": {"a": 4.109, "c": 11.952}, "sites": [["Sr", "2a", 0, 0, 0], ["Ru", "2c", 0, 0.5, 0.25], ["Ir", "2d", 0, 0.5, 0.75], ["As", "4e", 0, 0, 0.3592]], "relaxed_in": "r²SCAN", "starting_structure": "a calculated one from the Open Quantum Materials Database", "slab": {"atoms": 25, "thickness_A": 14.3, "surface_cell": {"a": 4.11, "b": 8.83, "gamma": 103.5}}}, "ground_state": {"method": "r²SCAN", "program": "dft", "energy_above_hull_meV_per_atom": 0, "magnetic_order": "none"}, "run_times": {"this_property": ["The learned potential PET-OMat, first guess at the structure, which DFT may not use (5 atoms): 8 s on 4 vCPUs (AMD EPYC).", "The learned potential PET-OMat, screening and relaxations of candidate slabs, 3 runs (at most 112 atoms): from 34 s (1 face) to 2.5 min (12 faces) on 16 vCPUs, summing to 4.2 min.", "r²SCAN relaxation in a fixed cell, 4 runs (cell with vacuum): from 63 s (30 atoms, 49 k-points, 5 steps) to 2.2 min (40 atoms, 27 k-points, 8 steps) on 16 vCPUs (AMD EPYC), summing to 6.1 min.", "r²SCAN single point, 6 runs: from 29 s (10 atoms, 1,100 k-points) to 99 s (40 atoms, 70 k-points, cell with vacuum) on 16 vCPUs (AMD EPYC), summing to 6.4 min.", "r²SCAN single point, 2 runs (5 atoms): 72 s (3,332 k-points) and 93 s (2,254 k-points) on 4 vCPUs (AMD EPYC).", "Together these used 4.6 vCPU-hours.", "These runs were for 4 cuts of its faces together."]}}